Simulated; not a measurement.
{"formula": "ZnFeO(AsO4)", "space_group": "P2_12_12_1", "property": "magnetic ground state among collinear orders", "method": {"name": "r²SCAN+U (U = 2.5 eV on Fe)", "program": "dft", "known_error": "On oxides and halides with a U in our tests, it told rightly whether a magnet has a net moment or is an antiferromagnet in 158 of 184, missed measured ordered moments by 0.3 μB on average, and gave an order to 10 of 11 that really have none. Its competing phases and elements may have used any of our builds. Put on one zero, their energies agreed within 0.13 meV per atom in nine of ten, but about one magnetic run in fifty ended in another state."}, "notes": ["The moments are spins alone, and a site's is that within a sphere whose radius is about 0.4 of its atom's shortest bond.", "A label such as O1 counts that element's sites, in the structure's order.", "In our tests on oxides, the gap in r²SCAN with a U missed measured ones by 0.5 eV on average, and was about as often too wide as too narrow."], "caution": "Some of these results are doubtful; see the notes after them.", "structure": {"cell": {"a": 6.099, "b": 8.106, "c": 8.248}, "sites": [["Zn", "4a", 0.1005, 0.155, 0.182], ["Fe", "4a", 0.2396, 0.7512, 0.0074], ["As", "4a", 0.0116, 0.0845, 0.8176], ["O", "4a", 0.0055, 0.1481, 0.3992], ["O", "4a", 0.0151, 0.3942, 0.597], ["O", "4a", 0.0617, 0.2209, 0.9653], ["O", "4a", 0.222, 0.6367, 0.7793], ["O", "4a", 0.2265, 0.0694, 0.6863]], "relaxed_in": "r²SCAN+U (U = 2.5 eV on Fe)", "starting_structure": "a calculated one from the Materials Project"}, "values": {"magnetic_order": "antiferromagnetic", "kind_of_order_is_decided_in_this_method": true, "net_moment_μB_per_formula_unit": 0.0, "site_moments_μB": {"Fe": [3.88, -3.88], "O1": [0.05, -0.05], "O4": [0.05, -0.05], "O5": [0.05, -0.05]}, "list_of_orders": [{"order": "the ground state's order (spins opposed in all of the Fe–Fe pairs at 3.05 Å, none at 5.77 Å and none at 5.80 Å)", "energy_meV_per_magnetic_atom": -48}, {"order": "spins opposed in all of the Fe–Fe pairs at 3.05 Å, half at 5.77 Å and half at 5.80 Å", "energy_meV_per_magnetic_atom": -41}, {"order": "spins opposed in all of the Fe–Fe pairs at 3.05 Å, all at 5.77 Å and all at 5.80 Å", "energy_meV_per_magnetic_atom": -35}, {"order": "spins opposed in half of the Fe–Fe pairs at 3.05 Å, half at 5.77 Å and half at 5.80 Å", "energy_meV_per_magnetic_atom": -29}, {"order": "parallel spins", "energy_meV_per_magnetic_atom": 0}]}, "ground_state": {"method": "r²SCAN+U", "program": "dft", "energy_above_hull_meV_per_atom": 55}, "notes_on_the_results": {"notes": ["By their coarse meshes of k-points, the list's energies can be several meV off.", "The crystal's relaxation began in space group P2_1 with 32 atoms in the primitive cell, and ended within 0.03 Å of the higher symmetry of space group P2_12_12_1.", "Started from a learned potential's guess instead, DFT relaxes the crystal into another form, with space group Pmc2_1 and 12.88 Å³ per atom, which is 22 meV per atom lower, and which the energy above the hull doesn't count. That form is antiferromagnetic, with moments of up to 3.91 μB within atomic spheres.", "Spins are opposed in all of the Fe–Fe pairs at 3.05 Å. The spins form alternating (100) layers, 3.0 Å apart.", "This is the lowest state found from 15 collinear starts. The list's distances and energies, per Fe, are from rougher runs with fewer k-points, on the structure relaxed from parallel spins. With the two compared states relaxed and with the full k-points, this state lies 51 meV per Fe below parallel spins. The list leaves out further states, from −26 up."]}}